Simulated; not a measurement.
{"formula": "TlBe2(BO3)F2", "space_group": "R32", "property": "large polarons", "method": {"name": "r²SCAN, by Fröhlich's model and Feynman's solution of it, from the band masses, the Born charges and the vibrations at Γ", "program": "dft", "known_error": "In our tests on six simple semiconductors and halides, the electrons' coupling lay within 20% of the value that follows from measurements in five (listed by Devreese, arXiv:cond-mat/0004497) and was half of it in CuCl (whose measured phonon we took from memory), and holes, edges of d or f bands and compounds of Pb, Bi or Po weren't tested."}, "notes": ["Spin–orbit coupling is left out. Where an edge is made of the levels of Tl, other than s levels, it can change that carrier's mass severalfold, and the other values change with the mass.", "Masses are in electron masses, at the polar phonons' energy from each band edge, and α is the Fröhlich coupling. The model leaves out short-range forces, which can trap a carrier whatever its α.", "Here k is in the reciprocal vectors of the cell that is given.", "The remaining notes are on the crystal's structure and ground state.", "The gap in r²SCAN is typically 20 to 30% too narrow, by our tests.", "With spin–orbit coupling a gap in r²SCAN is usually too narrow, so it needn't be nearer the real one than the gap without."], "caution": "Some of these results are doubtful; see the notes after them.", "structure": {"cell": {"a": 4.439, "c": 19.669}, "sites": [["Tl", "3a", 0, 0, 0], ["Be", "6c", 0, 0, 0.195], ["B", "3b", 0, 0, 0.5], ["O", "9e", 0.3088, 0, 0.5], ["F", "6c", 0, 0, 0.273]], "relaxed_in": "r²SCAN", "starting_structure": "a measured one from the Crystallography Open Database"}, "values": {"electron_frohlich_coupling": 4.83, "electron_polaron_binding_meV": 179, "electron_polaron_mass_m_e": 2.2, "hole_frohlich_coupling": 16.7, "hole_polaron_binding_meV": null, "hole_polaron_mass_m_e": null, "mean_longitudinal_polar_phonon_meV": 34}, "ground_state": {"method": "r²SCAN", "program": "dft", "energy_above_hull_meV_per_atom": 0, "magnetic_order": "none"}, "notes_on_the_results": {"notes": ["ε∞ is 2.67 and ε₀ is 9.88, and 1/ε∞ − 1/ε₀, as a mean over directions, is 0.271. The longitudinal polar modes that screen most lie between 8 and 168 meV. One mean stands for them only roughly.", "Electrons, at the zone-boundary point k = (0, 0, 1.5): the conductivity mass is 0.56, and α uses ⟨√m⟩² = 0.58. Summed over the polar modes, α is 4.83, and with a mean phonon of 35 meV the length √(ħ/2mω) is 13.8 Å. The polaron is bound by 179 meV, and its mass is 2.2.", "Holes, at a point near k = (0.36, 0.29, 0.5): the conductivity mass is 5.2, and α uses ⟨√m⟩² = 7.1. Summed over the polar modes, α is 16.73, and with a mean phonon of 34 meV the length √(ħ/2mω) is 4.0 Å. The polaron is bound by 1100 meV, and its mass is 27000. With the band's anisotropy, the coupling is taken to add to the polaron's mass as α = 23.08 would in a round band. By direction and band, the masses run from about 2.5 to 65 or more, so one mass stands for them only roughly. The polaron's binding and mass count as no value, since so strongly coupled a carrier may well trap itself and hop, which a large polaron's model doesn't describe."]}, "run_times": {"this_property": ["r²SCAN DFPT Γ-point phonons, permittivity and Born charges with their ground state (9 atoms, 108 k-points, further k-points of its own for the field's response): 8 s on 16 vCPUs (AMD EPYC).", "r²SCAN single point with band energies, 3 runs (9 atoms, 108 k-points): from 7 s (bands at 1 k-point) to 17 s (bands at 196 k-points) on 4 vCPUs (AMD EPYC), summing to 34 s.", "Together these used 4.4 vCPU-minutes."]}}